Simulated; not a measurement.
{"formula": "Pd8Au2Sn", "space_group": "C2/m", "property": "band gap", "method": {"name": "HSE06, without phonons or spin–orbit coupling", "program": "dft", "known_error": "In our tests HSE06 closed several narrow gaps, of up to 0.3 eV, and an optical one of 0.75 eV. A zero can also be false where the real crystal has a lower symmetry."}, "structure": {"cell": {"a": 14.253, "b": 4.02, "c": 6.27, "beta": 105.4}, "sites": [["Pd", "4i", 0.0893, 0, 0.451], ["Pd", "4i", 0.1798, 0, 0.9084], ["Pd", "4i", 0.3647, 0, 0.8224], ["Pd", "4i", 0.4557, 0, 0.2743], ["Au", "4i", 0.2741, 0, 0.361], ["Sn", "2a", 0, 0, 0]], "relaxed_in": "r²SCAN", "starting_structure": "a guess, made by putting other elements into another crystal's structure, and relaxing or resizing it with learned potentials"}, "values": {"band_gap_eV": 0.0, "band_gap_with_spin_orbit_eV": null}, "ground_state": {"method": "r²SCAN", "program": "dft", "energy_above_hull_meV_per_atom": 0, "band_gap_eV": 0.0, "band_gap_with_spin_orbit_eV": 0.0, "magnetic_order": "none"}, "notes_on_the_results": {"notes": ["HSE06 with spin–orbit coupling wasn't run, since so plain a metal would have no gap with it either."]}, "run_times": {"this_property": ["HSE06 single point with band energies (11 atoms, 135 k-points, bands at 17 k-points): 57 s on 16 vCPUs (AMD EPYC)."]}}